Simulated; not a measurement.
{"property": "capture of carriers at a defect's level", "host": "monoclinic ZrO₂", "formula": "ZrO2", "space_group": "P2_1/c", "defect": "Hg on a site of Zr", "symbol": "Hg_Zr", "level": "(0/-1)", "method": "Every value is calculated by DFT, and not measured, in our plane-wave PAW DFT code. Each is under its method's name: the screened hybrid HSE06; DD-r²SCAN, which is r²SCAN with a share of 1/ε∞ = 0.206 of unscreened exact exchange; the middle-range hybrid HISS; or plain r²SCAN, whose gap is too narrow. The cell has 144 sites, on r²SCAN's lattice, with one mean-value k-point and smooth cutoffs centred on 510 eV (HSE06 and HISS) and 540 eV (DD-r²SCAN and r²SCAN). Each charge's start came from a search of many sites, shapes and spins in r²SCAN and HSE06. HSE06 relaxed those starts. To find two states that a downhill path joins, one charge's structure is then given the other charge and relaxed. Each method relaxed both states at those spins, and followed each along the line through the minima, with closed shells kept unpolarised. Lower electronic states were searched for at both minima's structures, and not at the other points. The points take a looser SCF tolerance than the default, which moved a test's energy by under 0.2 meV. Where the carrier leaves its orbital on the defect, the difference of the two curves is extended as a straight line. Levels have Kumagai and Oba's correction (Phys. Rev. B 89, 195205), and count from that method's own band edges. The ions beyond the cell are added, as a second vibration that a point charge displaces, to the relaxation energies, Huang–Rhys factors, light, barriers and cross-sections. Cross-sections follow Alkauskas, Yan and Van de Walle (Phys. Rev. B 90, 075202), on each method's anharmonic curves. All take HSE06's electron–phonon coupling with the bands within 26 meV of the edge, uncorrected for the cell's charge, and a point charge's Sommerfeld factor at HSE06's harmonic mean mass. That analysis is by our own code. There is no spin–orbit coupling, dispersion term, vibrational entropy or narrowing of the gap by vibrations.", "lab_check": {"result": "This kind missed most of the marks that were set before it was compared with measurements. Only its levels passed. The figures are HSE06's, mostly for Si, Ge and GaN, and no gate oxide or silicon nitride was checked.", "levels": "Passed in HSE06 and DD-r²SCAN, and missed in the other two. 55 of 57 were found, and missed by 0.13 eV on average (10% of the gap), and by up to 0.67. DD-r²SCAN's missed by 0.13, HISS's by 0.18 and r²SCAN's by 0.28. Differences within a host missed by 0.14 eV, which is 90% of their mean size, though those over 0.2 eV had the right sign in 93% of pairs. The only three in oxides (Ga₂O₃ and ZnO) were all about 0.4 eV too shallow (34 to 71% of their depth). HSE06's gaps of GaN and AlN are 8% too narrow, and the other hybrids' 5 to 16% too wide. Oxides' gaps may be further off.", "relaxation_energies": "Missed. 20 were too large by 0.17 eV on average (53% of the measured mean), as an offset and not a factor, and the other hybrids' were larger still. In GaN about 0.07 eV of that comes from how the measured ones are defined. Changes within a host were good to 28%, and those over 0.1 eV had the right sign in 96% of pairs. Ten phonon energies were 37% too low, largely as they leave out the ions beyond the cell.", "light": "Missed. All 16 energies were too low, by 0.45 eV on average (17%; DD-r²SCAN's missed by 12% and HISS's by 11%) and by up to 1.3 in ZnO, though changes over 0.2 eV within a host all had the right sign. Ten widths in GaN were within 11% on average, but their order was unreliable.", "cross_sections": "Missed badly. 30 of 44 got a value. The 16 that release under three times their relaxation energy were off by a median factor of 10, and by up to 10⁵. The other 14 were off by a median factor of about 6,000, and by up to 10¹⁰ or more, nearly all too low, as were all 7 at attractive centres.", "barriers": "Missed. The cross-sections' own had a value for only 11, which missed by 0.02 eV on average, or as much as their size. Of the 16 classical barriers on the curves, 8 were under 0.1 eV, and the rest were 0.12 to 2.3 eV. So a high barrier or a small cross-section here doesn't show that the real capture is slow."}, "known_error": "A random sample, of 69 levels of 25 defects, was repeated in HSE06 in a cell about twice as large, at one k-point. In gaps over 2 eV the levels moved by 0.3% of the gap on average, the relaxation energies by 1.5% of their mean and the barriers by 5% of theirs. In narrower gaps those were 1.3%, 7% and 27%, the last mostly in a few cases. Cross-sections typically moved under twofold, but at worst by over 10⁵ (in Ge). By the later, fuller set of those repeats, about one in nine distances between the minima, and one in seven Huang–Rhys factors, moved by 10% or more. Searching 26 crossings in all coordinates changed their barriers by about 20% of their mean, and lowered 5 by over 0.1 eV. In a small cell, VASP's HSE06 repeated 172 sums of the two relaxation energies to 0.3% of their mean in the wider gaps, and to 0.5% in the narrower. In one more it ended in another electronic state, and was 55% higher. A barrier that rests on an extended curve is rough. Searching 47 defects again, with three times the random moves, found a state that was over 0.1 eV lower at 5 of their 154 stable charges (3%), all in oxides.", "definitions": "Q is the mass-weighted distance along the straight line from the higher charge's minimum (x = 0) to the lower's (x = 1). A charge's relaxation energy is its energy at the other's structure above its own minimum. Its phonon energy is from the cell's curvature along Q about that minimum, and its Huang–Rhys factor counts the phonons in its relaxation. A barrier on the curves is the least classical energy at which the two states meet, with the carrier at its band's edge. Tunnelling or a crossing off the line can make a real activation energy far lower, and a repulsive centre's field adds to it. Marcus's is (released − λ)²/4λ, for the mean relaxation energy λ, where the two are within twofold. A capture is inverted if it releases more than the final charge's relaxation energy. Light's energies are vertical ones, between the level and that band's edge. They're given where they lie in the gap and both charges keep the carrier on the defect, and don't show that it glows. A width is at half height, for a Gaussian. It takes one vibration along the line for all those in the cell, and so is narrower than they would give wherever soft and stiff ones both take part. A cross-section is for direct capture by many phonons alone, into one final structure, and is the coefficient over √(3kT/m), with the density-of-states mass. It leaves out capture through excited or hydrogen-like states, other vibrations, Auger capture and light, so a real one can be far larger. The carrier is taken to be in its band, though many oxides trap holes by themselves. A host's atom between the sites, with an empty site beside it, has sometimes just swung aside by about 1 Å, with its bonds whole. A small v is a vacancy.", "notes_with_values_in_HSE06_unless_they_name_another_method": ["In this host HSE06 traps a hole with no defect, about 0.18 eV from its band's edge. So a defect binds one only by as much as its level is deeper than that.", "Some of these results are doubtful; see the notes after them."], "band_gap_eV": {"HSE06": 5.29, "DD-r²SCAN": 6.01, "HISS": 6.14, "r²SCAN": 4.15}, "level_above_valence_band_eV": {"HSE06": 4.03, "DD-r²SCAN": 4.35, "HISS": 4.77, "r²SCAN": 0.35}, "distance_between_the_minima_u½Å": {"HSE06": 7.31, "DD-r²SCAN": 8.44, "HISS": 7.32, "r²SCAN": 8.16}, "longest_move_of_an_atom_Å": {"HSE06": 0.47, "DD-r²SCAN": 0.75, "HISS": 0.46, "r²SCAN": 1.64}, "part_of_each_relaxation_energy_from_ions_beyond_the_cell_eV": 0.27, "states": [{"charge": 0, "net_spin_μB": 0, "structure_in_HSE06": "One Hg lies on a 7-fold site of Zr, with 7 O at 2.18 to 2.61 Å. One O lies between the sites, with 1 O at 1.44 Å and 2 Zr at 2.09 to 2.77 Å. A 3-fold site of O is empty, 1.83 Å from the Hg and 1.53 Å from the O. Those two atoms are 2.61 Å apart.", "relaxation_is_a_rough_one_from_an_extended_curve_in": "r²SCAN", "relaxation_energy_eV": {"HSE06": 1.44, "DD-r²SCAN": 1.78, "HISS": 1.63, "r²SCAN": 0.82}, "phonon_energy_meV": {"HSE06": 14, "DD-r²SCAN": 17, "HISS": 15, "r²SCAN": 52}, "Huang_Rhys_factor": {"HSE06": 85.0, "DD-r²SCAN": 90.0, "HISS": 91.0, "r²SCAN": 14.0}}, {"charge": -1, "net_spin_μB": 1, "structure_in_HSE06": "One Hg lies 0.73 Å from a 7-fold site of Zr, with 5 O at 2.21 to 2.69 Å. One O lies between the sites, with 1 O at 1.48 Å and 3 Zr at 2.08 to 2.84 Å. A 3-fold site of O is empty, 1.38 Å from the Hg and 1.81 Å from the O. Those two atoms are 2.51 Å apart.", "relaxation_energy_eV": {"HSE06": 1.22, "DD-r²SCAN": 1.31, "HISS": 1.35, "r²SCAN": 3.86}, "phonon_energy_meV": {"HSE06": 13, "DD-r²SCAN": 16, "HISS": 14, "r²SCAN": 35}, "Huang_Rhys_factor": {"HSE06": 75.0, "DD-r²SCAN": 69.0, "HISS": 80.0, "r²SCAN": 110.0}}], "electron_capture": {"reaction": "Hg_Zr(0) + e⁻ → Hg_Zr(-1)", "centre": "neutral", "energy_released_eV": {"HSE06": 1.26, "DD-r²SCAN": 1.66, "HISS": 1.37, "r²SCAN": 3.8}, "barrier_rests_on_an_extended_curve_in": "DD-r²SCAN and r²SCAN", "barrier_on_the_curves_eV": {"HSE06": 0.0, "DD-r²SCAN": 0.05, "HISS": 0.0, "r²SCAN": 0.03}, "Marcus's_barrier_eV": {"HSE06": 0.0, "DD-r²SCAN": 0.0, "HISS": 0.0}, "emitted_light_eV": {"DD-r²SCAN": 0.35}, "absorbed_light_that_frees_the_carrier_eV": {"HSE06": 2.71, "DD-r²SCAN": 3.44, "HISS": 3.0}, "doubts_on_the_cross_section": "A value over 1.4e-14 cm² passes what s-wave scattering allows at 300 K, so it only shows that the capture is very fast.", "direct_multiphonon_cross_section_at_300_K_cm²": {"HSE06": 5.5e-14, "HISS": 5.4e-14}, "its_range_among_the_hybrids_in_decades": 0.0, "in_HSE06": {"coupling_eV_per_u½Å": 0.016, "coupling_taken_at": "Hg_Zr(-1)", "Sommerfeld_factor_at_300_K": 1.0, "coefficient_at_300_K_cm³_per_s": 3.7e-07, "cross_section_cm²": {"150 K": 8.8e-14, "450 K": 3.9e-14}, "its_activation_energy_near_300_K_eV": -0.02}}, "hole_capture": {"reaction": "Hg_Zr(-1) + h⁺ → Hg_Zr(0)", "centre": "attractive", "energy_released_eV": {"HSE06": 4.03, "DD-r²SCAN": 4.35, "HISS": 4.77, "r²SCAN": 0.35}, "barrier_rests_on_an_extended_curve_in": "r²SCAN", "barrier_on_the_curves_eV": {"r²SCAN": "0.0 to 0.2, by where the extension begins"}, "Marcus's_barrier_eV": {"HSE06": 1.36, "DD-r²SCAN": 1.27, "HISS": 1.8}, "emitted_light_eV": {"HSE06": 2.58, "DD-r²SCAN": 2.57, "HISS": 3.14}, "its_width_at_0_K_eV": {"HSE06": 0.46, "DD-r²SCAN": 0.45, "HISS": 0.48}, "absorbed_light_that_frees_the_carrier_eV": {"HSE06": 5.25, "DD-r²SCAN": 5.66, "HISS": 6.11}, "doubts_on_the_cross_section": "An attractive centre often captures much faster through its hydrogen-like states.", "direct_multiphonon_cross_section_at_300_K_cm²": {"HSE06": "under 1e-24", "HISS": "under 1e-24"}, "in_HSE06": {"coupling_eV_per_u½Å": 0.0062, "coupling_taken_at": "Hg_Zr(0)", "Sommerfeld_factor_at_300_K": 13.0}}, "agreement_between_methods": {"the_level_lies": {"in the gap's upper half": "HSE06, DD-r²SCAN and HISS", "in the gap's lower half": "r²SCAN"}, "the_lower_barrier_on_the_curves_is": {"the electron's": "HSE06, DD-r²SCAN and HISS"}, "the_electron's_capture_is": {"inverted": "HSE06, DD-r²SCAN and HISS", "not inverted": "r²SCAN"}, "the_hole's_capture_is": {"inverted": "HSE06, DD-r²SCAN and HISS", "not inverted": "r²SCAN"}, "range_of_λ_among_the_hybrids_as_percent_of_its_mean": 15}, "atoms_in_HSE06": {"orbital_that_takes_the_carrier": "By Löwdin's projections at x = 0.5 and one k-point, which can make like atoms differ, it has 31% on Hg1 (mostly s), 16% on Zr2 (mostly d), 6% on O5 (mostly p) and 6% on Zr1 (mostly d), and 3% on the half of the atoms that is furthest from the defect.", "bonds_and_near_distances_that_change_most_Å_from_0_to_-1": ["Zr3–O1 3.110 → 2.832", "Zr4–O1 3.203 → 2.983", "O5–Hg1 2.258 → 2.469", "O4–Hg1 2.201 → 2.340", "Zr5–O5 2.084 → 1.997", "Zr6–O6 2.328 → 2.254"], "columns": "atom | place at x = 0, in Å from the defect's middle | move to x = 1, in Å | moments at x = 0 and 1, in μB | Bader charges likewise", "nearest_atoms": ["Hg1 | 0.86 -1.09 0.26 | -0.44 0.15 0.04 | 0.00 0.34 | 1.16 0.71", "O1 | -0.18 1.27 -0.18 | 0.12 0.24 0.19 | 0.00 0.05 | -0.65 -0.68", "O2 | -0.12 2.33 0.79 | -0.14 0.29 0.17 | 0.00 0.06 | -0.78 -0.80", "Zr1 | -2.07 1.42 0.69 | 0.05 -0.01 0.00 | 0.00 0.06 | 2.68 2.66", "O3 | -0.21 -2.84 0.99 | 0.08 -0.13 -0.05 | 0.00 0.08 | -1.25 -1.24", "O4 | 1.78 0.30 1.69 | 0.01 0.00 0.04 | 0.00 0.02 | -1.30 -1.32", "O5 | 0.20 -1.91 -1.74 | 0.06 -0.04 -0.21 | 0.00 0.08 | -1.26 -1.26", "O6 | -2.78 0.24 -0.94 | -0.04 0.03 -0.02 | 0.00 0.03 | -1.41 -1.43", "Zr2 | -1.47 -0.93 -2.15 | 0.06 0.00 0.03 | 0.00 0.11 | 2.69 2.63", "O7 | 2.31 0.41 -1.09 | 0.00 0.00 0.01 | 0.00 0.01 | -1.33 -1.33", "O8 | 2.27 -2.42 1.97 | 0.01 -0.01 0.00 | 0.00 0.00 | -1.35 -1.35", "O9 | 2.74 -2.47 -0.90 | 0.03 -0.02 -0.02 | 0.00 0.00 | -1.35 -1.35", "O10 | -1.08 0.59 2.40 | 0.00 0.06 0.06 | 0.00 0.02 | -1.36 -1.36", "O11 | -0.26 0.62 -2.74 | 0.00 0.06 0.05 | 0.00 0.01 | -1.33 -1.34", "Zr3 | 1.12 4.07 0.15 | 0.01 0.00 -0.01 | 0.00 0.01 | 2.73 2.73", "Zr4 | 0.66 1.72 2.88 | 0.02 0.02 0.01 | 0.00 0.01 | 2.73 2.73", "Zr5 | 1.50 -3.41 -2.40 | 0.03 -0.02 -0.02 | 0.00 0.01 | 2.73 2.71", "Zr6 | -3.67 1.80 -2.42 | 0.03 -0.02 0.01 | 0.00 0.00 | 2.73 2.72"]}, "curves_in_HSE06": {"columns": "x | Q in u½Å | the cell's energy in eV above its own minimum, of Hg_Zr(0) | of Hg_Zr(-1). Brackets mark a point that the curve leaves out, as one charge's electrons are changing their state there or before it, and a dash one that wasn't obtained.", "points": ["-1.27 | -9.31 | 2.638 | –", "-0.97 | -7.08 | 1.428 | –", "-0.66 | -4.80 | 0.620 | –", "-0.34 | -2.45 | 0.153 | (1.464)", "0.00 | 0.00 | 0.000 | 0.955", "0.25 | 1.83 | 0.078 | 0.567", "0.50 | 3.65 | 0.306 | 0.263", "0.75 | 5.48 | 0.672 | 0.068", "1.00 | 7.31 | 1.171 | 0.000", "1.36 | 9.94 | 2.112 | 0.154", "1.71 | 12.48 | 3.254 | 0.611", "2.06 | 15.06 | 4.634 | 1.406", "2.43 | 17.75 | 6.284 | 2.605"]}, "host_crystal": {"primitive_cell_Å": ["5.1534 0.0000 -0.0098", "0.0000 5.2249 0.0000", "-0.8617 0.0000 5.2606"], "supercell_matrix": [[-1, -2, -1], [1, -2, 1], [-2, 1, 1]], "nearest_image_Å": 12.5, "means_over_directions_in_r²SCAN": {"optical_permittivity": 4.86, "static_permittivity": 20.1, "mean_longitudinal_optical_phonon_meV": 87}, "masses_of_one_band_and_valley_in_HSE06": {"electron": {"density_of_states": 3.1, "harmonic_mean": 1.4}, "hole": {"density_of_states": 3.3, "harmonic_mean": 2.6}}}, "notes_on_the_results": {"notes_with_values_in_HSE06_unless_they_name_another_method": ["This Hg_Zr(-1) lies 2.60 eV above the lowest that was found at that charge, and so is metastable. The level between the two charges' lowest states is at 1.43 eV from the valence band's edge.", "Hg_Zr(-1) is never the lowest charge (a negative U), by at least 0.04 eV: 0 and -2 are equal at 1.39 eV from the valence band's edge.", "In DD-r²SCAN and r²SCAN an atom ended over 0.25 Å from its start, so the values are for another structure than HSE06's.", "In DD-r²SCAN an atom moves by over 0.6 Å, so one straight vibration describes the change only roughly.", "In r²SCAN the carrier changes its orbital on the defect between the minima. The curves keep to one orbital, so barriers beyond that change are less sure.", "In r²SCAN a curve has a hump between the minima, so the straight line is a poor path, and its barriers, phonon energies and cross-sections may be far off."]}, "run_times": ["HSE06 relaxation and search for lower electronic states in our DFT code, 4 runs (144 atoms): 21 to 26 s each on one H200.", "HSE06 in our DFT code: both charges' relaxations, the points of both curves, and the searches for lower electronic states (144 atoms): 140 s on one H200.", "HSE06 relaxation of the perfect supercell, and band edges in the primitive cell, in our DFT code (144 atoms): 16 s on one H200.", "HSE06 electron–phonon couplings with the band edges in our DFT code (144 atoms): 108 s on one H200.", "DD-r²SCAN in our DFT code: both charges' relaxations, the points of both curves, and the searches for lower electronic states (144 atoms): 226 s on one H200.", "DD-r²SCAN relaxation of the perfect supercell, and band edges in the primitive cell, in our DFT code (144 atoms): 24 s on one H200.", "HISS in our DFT code: both charges' relaxations, the points of both curves, and the searches for lower electronic states (144 atoms): 261 s on one H200.", "HISS relaxation of the perfect supercell, and band edges in the primitive cell, in our DFT code (144 atoms): 33 s on one H200.", "r²SCAN in our DFT code: both charges' relaxations, the points of both curves, and the searches for lower electronic states (144 atoms): 1,193 s on 32 vCPUs (Intel Xeon).", "r²SCAN relaxation of the perfect supercell, and band edges in the primitive cell, in our DFT code (144 atoms): 12 s on 32 vCPUs (AMD EPYC)."]}